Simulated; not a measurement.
{"formula": "La2CoF8", "space_group": "C2/m", "property": "relaxed structure and formation energy", "method": {"name": "r²SCAN+U (U = 2.3 eV on Co)", "program": "dft", "known_error": "On oxides and halides with a U in our tests, it missed measured formation enthalpies by 0.03 eV per atom and volumes by 1% on average. Its competing phases and elements may have used one too. Put on one zero, their energies agreed within 0.13 meV per atom in nine of ten, but about one magnetic run in fifty ended in another state."}, "notes": ["A learned potential took the relaxation's first steps, and DFT finished it. No distortion of lower symmetry was looked for, except any that an order of spins or orbitals brings, so the crystal may be unstable against one.", "The hull is built from a list of measured and predicted phases of these elements, in the same method. Most of those were relaxed by a learned potential and then loosely by DFT, which in a few left the potential's cell as it was.", "The energies of the metals with a U, and of O₂, F₂ and Cl₂, each have a shift that is fitted to measured formation enthalpies.", "In our tests on fluorides of Cr and Co, the method favoured the metal's higher valence by about 0.2 eV per metal atom, which bears on the energy above the hull.", "A label such as F1 counts that element's sites, in the structure's order.", "The formation energy is relative to double hcp La, Co's fitted energy and F₂'s fitted energy.", "Our list of phases has no other structure of this formula, so none was compared.", "In our tests on five chlorides and bromides, the gap in r²SCAN with a U was up to 1.5 eV too narrow. We have tested no fluoride, whose gap may be several eV too narrow.", "r²SCAN+U can choose the wrong magnetic order, or give one to a crystal that really has none."], "caution": "Some of these results are doubtful; see the notes after them.", "values": {"formation_energy_eV_per_atom": -3.856, "energy_above_hull_meV_per_atom": 78, "band_gap_eV": 3.85, "gap_is_direct": false, "least_direct_gap_eV": 3.89, "density_g_per_cm3": 4.83, "volume_Å3_per_atom": 15.28, "magnetic_order": "ferromagnetic", "kind_of_order_is_decided_in_this_method": false, "net_moment_μB_per_formula_unit": 3.0, "dimensions_of_bonding": 3, "is_polar": false, "nearest_neighbours_Å": {"Co–F": 1.95, "La–F": 2.26}, "neighbours": {"La": "8 F at 2.26 to 2.55 Å [LaF₈ triangular dodecahedron]", "Co": "6 F (2 at 1.95 and 4 at 2.10 Å) [CoF₆ octahedron, angles 84 to 96°]", "F1": "1 Co at 1.95 Å and 1 La at 2.26 Å", "F2": "3 La (1 at 2.46, 1 at 2.53 and 1 at 2.55 Å)", "F3": "1 Co at 2.10 Å and 2 La at 2.40 and 2.48 Å"}, "shortest_distances_of_other_pairs_Å": {"La–Co": 3.6}, "lowest_mixture_of_other_formulas": [{"formula": "LaF3", "space_group": "P-3c1", "share_of_atoms": 0.727, "formation_energy_eV_per_atom": -4.524, "structure_is_from": "the Materials Project"}, {"formula": "CoF2", "space_group": "P4_2/mnm", "share_of_atoms": 0.273, "formation_energy_eV_per_atom": -2.363, "structure_is_from": "the Materials Project"}], "energy_above_that_mixture_meV_per_atom": 78}, "structure": {"cell": {"a": 10.017, "b": 7.49, "c": 4.744, "beta": 109.25}, "sites": [["La", "4i", 0.3225, 0, 0.6277], ["Co", "2a", 0, 0, 0], ["F", "4i", 0.1275, 0, 0.767], ["F", "4i", 0.4173, 0, 0.1959], ["F", "8j", 0.1416, 0.187, 0.267]], "relaxed_in": "r²SCAN+U (U = 2.3 eV on Co)", "before_relaxation": {"source": "a calculated one from the Alexandria database", "space_group": "C2/m", "cell": {"a": 10.061, "b": 7.538, "c": 4.789, "beta": 109.19}, "sites": [["La", "4i", 0.3226, 0, 0.6283], ["Co", "2a", 0, 0, 0], ["F", "4i", 0.1306, 0, 0.7738], ["F", "4i", 0.4185, 0, 0.1978], ["F", "8j", 0.1408, 0.1878, 0.2709]]}}, "notes_on_the_results": {"notes": ["Another state ties with parallel spins, which are shown by convention.", "The lowest orders that were compared lie within 1 meV per magnetic atom of each other, so in this method the crystal would order only below about 10 K, if at all, unless other pairs of spins couple more strongly.", "Through its 8 F, La shares edges with 4 La and 1 Co, and corners with 2 La and 3 Co. Through its 6 F, Co shares edges with 2 La, and corners with 6 La.", "The magnetic order is undecided, since the lowest states are too close to rank with confidence.", "The gap depends on the order: in r²SCAN+U and on the same k-points, another state, with opposed spins and no net moment, has a gap that is 0.05 eV wider.", "Occupations of the d shells' natural orbitals, out of 1 for each spin, with U = 2.3 eV on Co: Co, majority 1.00 × 4, 0.99 and minority 1.00 × 2, 0.10, 0.07, 0.03.", "The electrons with a U may settle in several states, and this is the lowest that a search found in this cell.", "The band gap is indirect, from the zone-boundary point k = (1, 0, 0) to the zone-boundary point k = (0, 0, 0.5). Both edges of the gap belong to the minority spin. The least direct gap within one spin lies at the zone-boundary point k = (0, 0, 0.5). Here k is in the reciprocal axes of the conventional cell."]}, "run_times": {"relaxation_and_ground_state": ["The learned potential PET-OMat, first guess at the structure, which DFT may not use (11 atoms): 6 s on 4 vCPUs (AMD EPYC).", "r²SCAN+U single point, 12 runs: from 8 s (11 atoms, 60 k-points, light settings) to 17 s (22 atoms, 30 k-points, spin-polarised, light settings) on 4 vCPUs (AMD EPYC), summing to 2.7 min.", "r²SCAN+U single point, 4 runs (spin-polarised): from 8 s (22 atoms, 30 k-points, light settings) to 24 s (22 atoms, 112 k-points) on 16 vCPUs (AMD EPYC), summing to 52 s.", "r²SCAN+U search for the lowest filling of the orbitals, 2 runs (11 atoms, 18 k-points, spin-polarised, light settings): 12 to 39 s each on 4 vCPUs (AMD EPYC).", "r²SCAN+U relaxation (11 atoms, 60 k-points, spin-polarised, 6 steps): 13 s on 16 vCPUs (AMD EPYC).", "r²SCAN+U single point with band energies, 2 runs (11 atoms, 224 k-points, spin-polarised): 12 s (bands at 27 k-points) and 17 s (bands at 91 k-points) on 16 vCPUs (AMD EPYC).", "Together these used 40 vCPU-minutes."]}}